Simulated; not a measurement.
{"formula": "Ba2YScTe5", "space_group": "Cmc2_1", "property": "band gap under pressure", "method": {"name": "r²SCAN+rVV10, from cells of slightly less and more volume with the shape and atoms relaxed, at 0 K", "program": "dft", "known_error": "In our tests of r²SCAN on nine mostly stiff crystals without moments, the gap's dE/d ln V was on average 1.0 eV from the measured one and its dE/dP 7 meV per GPa, though a soft crystal's error per GPa can be many times that."}, "notes": ["The slopes leave out spin–orbit coupling, which can change them.", "The remaining notes are on the crystal's structure and ground state.", "The gap in r²SCAN+rVV10 is typically 20 to 30% too narrow, by our tests.", "With spin–orbit coupling a gap in r²SCAN+rVV10 is usually too narrow, so it needn't be nearer the real one than the gap without."], "structure": {"cell": {"a": 4.62, "b": 19.038, "c": 14.578}, "sites": [["Ba", "4a", 0, 0.1072, 0], ["Ba", "4a", 0, 0.1426, 0.379], ["Y", "4a", 0, 0.2112, 0.6706], ["Sc", "4a", 0, 0.472, 0.2385], ["Te", "4a", 0, 0.0517, 0.6336], ["Te", "4a", 0, 0.283, 0.031], ["Te", "4a", 0, 0.3226, 0.3101], ["Te", "4a", 0, 0.3726, 0.6889], ["Te", "4a", 0, 0.488, 0.9198]], "relaxed_in": "r²SCAN+rVV10", "starting_structure": "a calculated one from the Alexandria database"}, "values": {"gap_slope_with_pressure_meV_per_GPa": -91.1, "gap_slope_with_log_volume_eV": 3.23, "least_direct_gap_slope_with_log_volume_eV": 2.77, "hydrostatic_bulk_modulus_GPa": 35.4}, "ground_state": {"method": "r²SCAN+rVV10", "program": "dft", "energy_above_hull_meV_per_atom": 44, "band_gap_eV": 1.23, "band_gap_with_spin_orbit_eV": 1.07, "magnetic_order": "none"}, "notes_on_the_results": {"notes": ["With 2% less and more volume (steps of 0.02 in ln V), and the shape and atoms relaxed, the pressure changes by +0.75 and −0.67 GPa, which is a bulk modulus of 35.4 GPa. Each 1% of volume changes a by 0.28%, b by 0.22% and c by 0.50%.", "The r²SCAN+rVV10 gap changes by −65 meV when squeezed and by +64 meV when stretched, so dE/d ln V is 3.23 eV and dE/dP is −91.1 meV per GPa.", "The least direct gap changes by −55 meV when squeezed and by +56 meV when stretched, so its dE/d ln V is 2.77 eV and its dE/dP is −78.1 meV per GPa."]}, "run_times": {"this_property": ["r²SCAN+rVV10 relaxation in a fixed cell, 6 runs (18 atoms, 80 k-points): from 40 s (3 steps) to 1.7 min (5 steps) on 16 vCPUs (Intel Xeon), summing to 7.6 min.", "r²SCAN+rVV10 single point with band energies, 3 runs (18 atoms, 20 k-points, bands at 21 k-points): 15 to 18 s each on 16 vCPUs, summing to 50 s.", "Together these used 2.2 vCPU-hours."]}}